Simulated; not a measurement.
{"formula": "Cr16SiC4", "space_group": "C2/m", "property": "orbital make-up of the electronic states", "method": {"name": "r²SCAN, with Löwdin's projections of the states", "program": "our DFT code", "known_error": "In our tests on 61 crystals, our DFT code and VASP agreed within 0.05 eV on a centre and 1 point on a share nine times in ten, but another choice of orbitals often changes a share by 10 to 60% of itself, and typically moves a centre by 0.1 eV, or by 0.3 for an early metal's d and 0.7 for a metal's p."}, "notes": ["Our DFT code projects the states on free atoms' orbitals, made orthogonal by Löwdin's method, and our own script averages over energy, so counts and shares are approximate.", "A shell's centre is the mean energy of the middle 80% of its filled states, over all its element's atoms, and its marks are the means around their 10% and 90% points. Its count includes its share of the bonds, so a formally empty shell has one too.", "Energies are from the Fermi level, and states are counted down to −17 eV. A shell may have gaps between its marks, so its centre is a mean and needn't be a level. Weight in a distant band can pull a mark far out, and the centre too.", "Densities of states are of both spins, and are converged to about 5%, except beside narrow peaks and in dips. Those at the Fermi level are averaged over about 0.1 eV, so beside a steep edge they take in its tail.", "The rest of the states lies in shells that aren't named, such as most elements' outer s, or in no orbital, as between the atoms. Most metals' empty p shells aren't projected on, so their neighbours' counts and shares take in part of that weight.", "The remaining notes are on the crystal's structure and ground state.", "r²SCAN puts the magnetic metals Cr, Fe and Co too low in energy beside many of their compounds, so one that has been made can seem unstable, most of all where that element is among its competing phases.", "r²SCAN can give a metal moments that are too large, or that the real one lacks, and can choose the wrong order.", "r²SCAN's large moments on Cr made several metals' volumes over 5% too large in our tests."], "values": {"filled_shells": {"Cr 3d": {"electrons_per_atom": 5.1, "centre_eV": -2.38, "lower_mark_eV": -5.2, "upper_mark_eV": -0.6}, "Si 3p": {"electrons_per_atom": 3.0, "centre_eV": -4.31, "lower_mark_eV": -6.4, "upper_mark_eV": -1.9}, "C 2p": {"electrons_per_atom": 3.4, "centre_eV": -4.92, "lower_mark_eV": -6.4, "upper_mark_eV": -2.2}}, "states_at_the_fermi_level_per_eV_per_atom": 0.58, "mean_states_per_eV_per_atom_in_ranges_from_the_fermi_level": {"−1.5 to 0 eV": 0.81, "−0.3 to 0 eV": 0.71, "0 to 0.3 eV": 0.65, "0 to 1.5 eV": 0.93}, "shares_at_the_fermi_level_percent": {"Cr 3d": 91, "C 2p": 3, "Si 3p": 1, "the rest": 5}, "states_at_the_fermi_level_per_eV_per_atom_of_its_element": {"Cr 3d": 0.7, "Si 3p": 0.13, "C 2p": 0.087}}, "structure": {"cell": {"a": 10.251, "b": 7.789, "c": 6.44, "beta": 118.33}, "sites": [["Cr", "4g", 0, 0.321, 0], ["Cr", "4i", 0.116, 0, 0.2183], ["Cr", "4i", 0.2933, 0, 0.7165], ["Cr", "4i", 0.4027, 0, 0.2482], ["Cr", "8j", 0.116, 0.2715, 0.4552], ["Cr", "8j", 0.1455, 0.1562, 0.8744], ["Si", "2c", 0, 0, 0.5], ["C", "8j", 0.21, 0.2287, 0.2165]], "relaxed_in": "r²SCAN", "starting_structure": "a guess, made by putting other elements into another crystal's structure, and relaxing or resizing it with learned potentials"}, "ground_state": {"method": "r²SCAN", "program": "our DFT code", "energy_above_hull_meV_per_atom": 102, "magnetic_order": "antiferromagnetic"}, "notes_on_the_results": {"notes": ["Within 1.5 eV of the Fermi level the density of states, per eV and atom and averaged over about 0.1 eV, is highest (1.25) at +1.35 eV. Within 1.5 eV of the Fermi level it is lowest (0.58) at the Fermi level."]}, "run_times": {"this_property": ["Our DFT code, r²SCAN single point with density of states (42 atoms, 120 k-points, 792-point k-mesh for the density of states, spin-polarised): 7.0 min on 16 vCPUs (AMD EPYC)."]}}